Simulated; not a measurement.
{"formula": "Li2GeAt4", "space_group": "C2/m", "property": "refractive index and optical absorption", "method": {"name": "r²SCAN with spin–orbit coupling, by independent particles, with the shift that would give HSE06's gap without the coupling, and without excitons, local fields or phonons", "program": "dft", "known_error": "In our tests it missed 15 measured gaps of compounds of Tl, Pb or Bi by 0.4 eV on average, mostly too low, and eight refractive indices were 4% too high."}, "notes": ["Each transition is smeared by 0.1 eV, which limits how well an onset is placed.", "The remaining notes are on the crystal's structure and ground state.", "Nearly all the compounds of At from which the hull is built are copies of like elements' compounds, so a missing competing phase is likelier than usual.", "Spin–orbit coupling, left out unless a result names it, is strong in At. In our r²SCAN tests it raised four astatides' formation energies by 0.2 eV per At atom, lowered KAtF₄'s by as much, and narrowed the astatides' gaps by up to 0.9 eV.", "The gap in r²SCAN+rVV10 is typically 20 to 30% too narrow, by our tests.", "With spin–orbit coupling a gap in r²SCAN+rVV10 is usually too narrow, so it needn't be nearer the real one than the gap without."], "caution": "Some of these results are doubtful; see the notes after them.", "values": {"refractive_index_at_long_wavelengths": 2.85, "electronic_permittivity": 8.15, "refractive_index_at_589_nm": 3.63, "refractive_index_at_589_nm_by_polarisation": {"at 24° from a": 3.45, "at 52° from c": 3.56, "along b": 3.87}, "birefringence_at_long_wavelengths": 0.141, "birefringence_at_589_nm": 0.423, "abbe_number": null, "onset_of_direct_absorption_at_1_per_μm_eV": 1.59, "onset_above_band_gap_eV": 0.1, "onset_of_direct_absorption_at_10_per_μm_eV": 2.08, "direct_absorption_at_589_nm_per_μm": 11, "efficiency_of_an_ideal_solar_cell_0.5_μm_thick_by_direct_absorption_percent": 29.1}, "structure": {"cell": {"a": 16.009, "b": 4.342, "c": 7.619, "beta": 117.99}, "sites": [["Li", "4i", 0.2589, 0, 0.3152], ["Ge", "2a", 0, 0, 0], ["At", "4i", 0.1176, 0, 0.4548], ["At", "4i", 0.3684, 0, 0.0289]], "relaxed_in": "r²SCAN+rVV10", "starting_structure": "a guess, made by putting other elements into a known structure and scaling its cell"}, "ground_state": {"method": "r²SCAN+rVV10", "program": "dft", "energy_above_hull_meV_per_atom": 36, "magnetic_order": "none"}, "notes_on_the_results": {"notes": ["Every transition is moved up by 0.29 eV, which without the coupling would make the least direct gap 2.11 eV, as in HSE06. The coupling narrows r²SCAN's least direct gap by 0.61 eV, to 1.21 eV, which the shift makes 1.49 eV. It narrows r²SCAN's band gap by 0.54 eV, and the same change turns the 2.03 eV in HSE06 into 1.48 eV.", "Some polarisation reaches 1 per μm at 1.56 eV, and at 1.75 eV all of them do, a spread of 0.19 eV. The first polarisation lies along b and the last perpendicular to the ab plane, 90° apart.", "Up to 8 eV, the mean ε₂, smoothed by 0.1 eV, has peaks of 13 at 3.3 eV and 6.8 at 7.1 eV.", "Light of 589 nm lies above the direct gap, so the index there is the real part of a complex one, which we haven't tested and which can change fast with the wavelength. The mean index rises by 0.0538 from 656 to 486 nm, for an Abbe number of 48.8, which doesn't count, since the crystal absorbs at or near those wavelengths.", "Sunlight (AM1.5G) offers 29.5 mA/cm² above the band gap of 1.48 eV, of which a film 500 nm thick on a mirror, with no reflection at its front, absorbs 26.7. With only the radiative loss of a perfect absorber with that gap, a film's efficiency would be 29.1%.", "Without the coupling, by the same functional and shift, absorption would reach 1 per μm at 2.18 eV, which is 0.15 eV above its band gap of 2.03 eV; the spread between polarisations would be 0.32 eV; the index at 589 nm would be 3.14; a film's efficiency would be 17.5%.", "The remaining notes are on the crystal's structure and ground state.", "The crystal's relaxation moved far from the starting structure."]}, "run_times": {"this_property": ["r²SCAN single point, 2 runs (7 atoms): 10 s (48 k-points) and 24 s (200 k-points) on 4 vCPUs (Intel Xeon).", "r²SCAN single point with band energies, 3 runs (7 atoms, 48 k-points): from 10 s (bands at 15 k-points) to 23 s (bands at 92 k-points) on 4 vCPUs (Intel Xeon), summing to 44 s.", "HSE06 single point with band energies (7 atoms, 48 k-points, bands at 6 k-points): 44 s on 16 vCPUs (Intel Xeon).", "r²SCAN+SOC single point with band energies (7 atoms, 48 k-points, with a search for the band edges over many further k-points): 5.2 min on 16 vCPUs (Intel Xeon).", "r²SCAN+SOC single point with independent-particle optics (7 atoms, 72 k-points, 1,944-point k-mesh for the optics, 82 empty bands): 28 min on 32 vCPUs (Intel Xeon).", "r²SCAN single point with independent-particle optics (7 atoms, 72 k-points, 1,944-point k-mesh for the optics, 41 empty bands): 3.6 min on 16 vCPUs (Intel Xeon).", "r²SCAN single point with independent-particle optics (7 atoms, 64 k-points, 41 empty bands, k·p interpolation between the k-points): 7.6 min on 4 vCPUs (Intel Xeon).", "Together these used 18 vCPU-hours."]}}